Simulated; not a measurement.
{"material": "amorphous SiO₂/largely crystalline HfO₂ with an oxide layer of 75% Dy and 25% Tl", "family": "dipole layers between amorphous silica and largely crystalline hafnia", "design": {"dopant": "Tl", "codopant": "Dy", "share": 75}, "added_cations_1e14_per_cm2": {"Dy": 5.44, "Tl": 1.81}, "method": "Learned potentials made this structure. NEP89 quenched the two films, and PET-MAD relaxed them, and then, with every mass set to 25 u, melted the middle of the stack at 5000 K, held it at 3200 K for 4.5 ps, cooled it to 1400 K in 9 ps and then to 100 K, and relaxed it. r²SCAN in our DFT code at 500 eV (PAW, Γ point, dipole correction) then relaxed it for up to 12 steps, towards 0.12 eV/Å. Atoms tagged 0 stayed where the potentials put them, and those tagged 2 moved as one body. The undoped stacks' and crystalline oxides' values were calculated beforehand in our DFT code, with the same PAW files. A threshold shift is the vacuum step of a blank, which is the same stack with a layer of HfO₂, less this stack's. The learned potential is poor for open 4f shells, so it melted Y in place of Dy, and only the DFT relaxation tells the two apart. There Dy is trivalent, with its 4f electrons held in the core, so their levels are left out of the gap.", "check_against_measurements": "This method missed its check: for six elements, differences between mean shifts were 0.32 V off, where 0.25 was allowed and predicting no change gives 0.44. That supports a large change's direction, and not its size. The other quantities are unchecked. Measured with Dy alone, in other stacks: about −0.25 V from a 1 nm cap, of which an unknown share reached the interface (Van Elshocht et al., Journal of Vacuum Science and Technology B 27, 209, 2009). No measured shift was compared for Tl.", "limits": "There is no silicon channel, gate metal or fixed charge, and the layer was put at the interface by hand. The potentials have no explicit long-range electrostatics. PET-MAD's energies favour large dipoles more than r²SCAN's do, so it probably exaggerates differences between layers. The slab's free faces can set its gap. The melt's height is fixed by an assumed volume for each oxide, which the added thickness mostly repeats.", "note": "This is one small glass. Its step scatters from glass to glass by 0.6 to 1.2 V, depending on the layer, so only the mean of many is a prediction. A state's shares are as our DFT code divides it among the atoms, and another division would give other shares.", "caution": "Some of these results are doubtful; see the notes after them.", "zero_of_the_shifts": "The blank only adds HfO₂ to HfO₂, which should shift nothing, yet its vacuum step lies 0.26 ± 0.05 V from that of the stack with no layer, for an unknown cause. So the zero of these shifts is unsure by about that much, and those from the blank were mostly more negative than the measured ones.", "threshold_shift_of_all_cells_V": {"mean": -0.504, "standard_error": 0.078, "cells": 124, "mean_from_the_stack_with_no_layer": -0.222}, "r2SCAN": {"vacuum_step_hafnia_less_silica_eV": -0.138, "slab_gap_eV": 3.87, "highest_filled_state_shares": {"O": 0.6, "Si": 0.01, "Hf": 0.03, "Dy": 0.01, "Tl": 0.35}, "lowest_empty_state_shares": {"O": 0.65, "Si": 0.2, "Hf": 0.01, "Dy": 0.08, "Tl": 0.06}, "threshold_shift_V": -1.691, "largest_force_left_eV_per_angstrom": 0.381, "dopants": {"Dy": {"effective_coordination_number": 4.61, "oxygen_bond_angstrom": 2.23, "share_of_its_oxygens_on_Si": 0.4, "share_of_its_oxygens_on_Hf": 0.5}, "Tl": {"effective_coordination_number": 3.05, "oxygen_bond_angstrom": 2.48, "share_of_its_oxygens_on_Si": 0.17, "share_of_its_oxygens_on_Hf": 0.83}}, "Si_O_Si_bridges": 45, "oxygens_on_one_Si": 6, "O_O_bonds": 0}, "structure_from_the_learned_potentials": {"cell_angstrom": [10.5, 10.5, 29.0], "elements": "O O Si O O Si O O O O Si Si O Si O O Si Si Si O Si O O O Si Si O O O O Si Si O O O O Si O O O O O Si O Si Si O Si O O O O Si O O O O O O O O Si O Si Si Si O O Si O O O O O Hf O O O O O O Hf Hf Hf Hf O Hf Hf O O O O O O O Hf O Hf O O O O O O Hf O Hf Hf O O Hf O Hf O O O O O Hf Hf Hf O O Hf O O O Hf O O O Hf Hf O O Hf O O O O Hf Hf O O O Dy Dy Tl O O Dy O Dy Tl O O O Dy O O O Dy", "tags": "100111001101111001110010100101000110100000010100001100010110011111110101211221212111122111112222212112211222112221221111111122221112212212112222111111111111111111", "positions_angstrom": [[10.152, 5.428, 10.953], [4.109, 6.675, 7.309], [1.584, 4.051, 7.832], [9.03, 9.378, 12.158], [7.413, 5.599, 10.967], [1.1, 4.67, 10.838], [2.352, 7.379, 5.556], [8.678, 5.124, 7.449], [3.83, 1.975, 10.057], [8.855, 3.258, 9.515], [1.629, 8.667, 6.276], [8.738, 5.14, 11.824], [0.705, 2.217, 13.995], [1.513, 9.1, 9.409], [4.971, 10.104, 9.946], [1.655, 8.47, 7.902], [7.398, 9.168, 8.365], [2.645, 8.819, 12.109], [9.245, 9.953, 10.68], [3.634, 2.594, 12.537], [3.836, 0.393, 6.134], [2.869, 3.189, 7.364], [8.947, 5.625, 13.311], [0.127, 3.354, 7.668], [3.655, 5.953, 12.332], [7.943, 5.652, 6.085], [7.91, 9.407, 5.265], [10.472, 9.319, 9.844], [6.96, 10.434, 7.445], [2.267, 8.273, 10.582], [5.672, 6.67, 7.728], [6.789, 10.482, 5.824], [5.194, 10.15, 5.584], [2.248, 0.064, 9.534], [3.896, 9.909, 12.203], [5.534, 3.272, 6.49], [7.799, 9.498, 13.27], [0.074, 8.82, 5.788], [6.182, 8.06, 8.424], [6.534, 6.389, 6.397], [7.602, 4.289, 5.213], [2.514, 9.981, 5.882], [3.943, 3.288, 6.134], [5.757, 1.297, 11.761], [9.007, 8.393, 5.991], [5.356, 10.237, 11.553], [3.984, 0.674, 7.739], [2.973, 6.073, 6.303], [8.116, 2.613, 7.116], [3.692, 1.853, 5.38], [0.617, 3.057, 11.096], [1.734, 4.54, 9.374], [9.042, 3.619, 7.963], [3.614, 4.779, 5.48], [7.008, 1.477, 5.18], [4.695, 6.133, 11.034], [8.846, 6.849, 5.438], [2.238, 5.192, 11.841], [8.722, 3.457, 12.021], [8.65, 8.45, 7.589], [5.913, 5.393, 8.697], [3.796, 0.552, 9.302], [9.558, 1.056, 10.888], [9.503, 2.653, 10.861], [4.708, 2.488, 11.36], [5.908, 5.249, 10.377], [7.897, 8.231, 14.244], [5.592, 3.728, 10.834], [7.038, 2.917, 5.95], [7.904, 9.711, 9.794], [1.665, 5.462, 7.054], [6.464, 9.354, 12.283], [0.378, 5.961, 23.814], [6.636, 2.429, 19.94], [2.626, 4.077, 19.662], [8.018, 7.702, 21.805], [5.298, 0.707, 22.0], [1.053, 4.432, 18.47], [8.063, 2.451, 23.76], [6.7, 0.867, 18.004], [0.373, 2.461, 23.819], [5.289, 9.482, 18.373], [2.643, 7.882, 19.652], [10.134, 5.835, 18.015], [5.169, 5.914, 18.34], [0.371, 9.464, 23.82], [6.77, 4.202, 23.387], [7.764, 7.652, 19.74], [9.169, 9.267, 20.145], [4.07, 0.672, 18.148], [6.382, 4.195, 18.116], [6.502, 5.917, 19.958], [8.018, 4.2, 21.802], [8.062, 9.447, 23.766], [5.297, 4.207, 21.997], [1.52, 7.712, 23.391], [0.048, 0.709, 22.003], [2.568, 0.811, 19.539], [2.768, 7.718, 21.804], [1.378, 2.416, 19.993], [7.848, 0.355, 14.134], [8.018, 0.699, 21.807], [5.297, 7.71, 21.999], [9.163, 2.47, 20.17], [5.274, 2.467, 18.345], [0.046, 7.712, 22.004], [4.182, 2.458, 22.286], [6.769, 7.702, 23.39], [9.67, 2.271, 16.369], [3.899, 4.177, 18.108], [1.518, 0.712, 23.394], [8.067, 5.946, 23.76], [9.434, 2.456, 22.289], [3.94, 2.461, 20.068], [5.621, 2.455, 23.814], [2.814, 9.463, 23.765], [5.663, 6.05, 16.325], [1.502, 1.38, 17.718], [7.697, 4.195, 19.718], [10.327, 9.18, 18.322], [10.397, 2.527, 18.476], [3.912, 9.508, 20.145], [5.776, 9.466, 16.364], [7.871, 0.714, 19.701], [2.769, 4.21, 21.801], [2.819, 5.962, 23.755], [2.816, 2.465, 23.763], [9.436, 5.956, 22.288], [8.893, 7.661, 17.923], [0.098, 9.448, 16.404], [3.585, 5.966, 20.041], [9.432, 9.459, 22.292], [6.767, 0.702, 23.392], [6.382, 7.666, 18.24], [5.625, 5.956, 23.811], [4.186, 5.959, 22.283], [9.124, 5.991, 20.068], [0.048, 4.207, 22.003], [0.968, 7.304, 18.638], [1.455, 9.629, 19.471], [1.523, 4.209, 23.389], [4.181, 9.459, 22.29], [5.62, 9.455, 23.818], [2.768, 0.716, 21.808], [6.674, 9.522, 19.861], [0.697, 0.886, 15.761], [5.516, 4.265, 15.115], [3.992, 0.336, 15.52], [9.024, 4.113, 18.216], [3.134, 7.443, 12.815], [9.569, 3.93, 14.709], [4.399, 5.206, 13.514], [7.472, 1.5, 15.916], [0.038, 7.551, 14.294], [3.924, 7.812, 18.16], [7.495, 3.457, 14.927], [5.332, 2.332, 16.218], [1.795, 1.474, 12.366], [1.503, 9.772, 12.726], [9.444, 0.603, 18.412], [10.038, 5.601, 16.08], [7.064, 7.718, 16.132]]}, "structure_after_r2SCAN": {"cell_angstrom": [10.5, 10.5, 29.0], "elements": "O O Si O O Si O O O O Si Si O Si O O Si Si Si O Si O O O Si Si O O O O Si Si O O O O Si O O O O O Si O Si Si O Si O O O O Si O O O O O O O O Si O Si Si Si O O Si O O O O O Hf O O O O O O Hf Hf Hf Hf O Hf Hf O O O O O O O Hf O Hf O O O O O O Hf O Hf Hf O O Hf O Hf O O O O O Hf Hf Hf O O Hf O O O Hf O O O Hf Hf O O Hf O O O O Hf Hf O O O Dy Dy Tl O O Dy O Dy Tl O O O Dy O O O Dy", "tags": "100111001101111001110010100101000110100000010100001100010110011111110101211221212111122111112222212112211222112221221111111122221112212212112222111111111111111111", "positions_angstrom": [[10.1, 5.308, 11.004], [4.109, 6.675, 7.309], [1.584, 4.051, 7.832], [8.916, 9.087, 12.115], [7.359, 5.47, 10.865], [1.064, 4.585, 10.85], [2.352, 7.379, 5.556], [8.678, 5.124, 7.449], [3.638, 1.915, 10.179], [8.902, 3.137, 9.492], [1.629, 8.667, 6.276], [8.63, 4.994, 11.766], [0.292, 1.868, 13.8], [1.459, 9.065, 9.394], [4.857, 10.081, 9.91], [1.655, 8.47, 7.902], [7.398, 9.168, 8.365], [2.548, 8.767, 12.037], [9.212, 9.809, 10.715], [3.699, 2.572, 12.718], [3.836, 0.393, 6.134], [2.869, 3.189, 7.364], [8.611, 5.385, 13.281], [0.127, 3.354, 7.668], [3.639, 5.968, 12.2], [7.943, 5.652, 6.085], [7.91, 9.407, 5.265], [10.415, 9.183, 9.837], [6.96, 10.434, 7.445], [2.274, 8.224, 10.502], [5.672, 6.67, 7.728], [6.789, 10.482, 5.824], [5.194, 10.15, 5.584], [2.138, 0.052, 9.473], [3.76, 9.916, 12.153], [5.534, 3.272, 6.49], [7.66, 9.121, 13.219], [0.074, 8.82, 5.788], [6.182, 8.06, 8.424], [6.534, 6.389, 6.397], [7.602, 4.289, 5.213], [2.514, 9.981, 5.882], [3.943, 3.288, 6.134], [5.686, 1.258, 11.699], [9.007, 8.393, 5.991], [5.246, 10.206, 11.507], [3.984, 0.674, 7.739], [2.973, 6.073, 6.303], [8.116, 2.613, 7.116], [3.692, 1.853, 5.38], [0.624, 2.96, 11.098], [1.698, 4.51, 9.38], [9.042, 3.619, 7.963], [3.614, 4.779, 5.48], [7.008, 1.477, 5.18], [4.621, 6.179, 10.868], [8.846, 6.849, 5.438], [2.234, 5.127, 11.81], [8.66, 3.291, 11.948], [8.65, 8.45, 7.589], [5.913, 5.393, 8.697], [3.686, 0.546, 9.297], [9.581, 0.904, 10.939], [9.527, 2.503, 10.84], [4.622, 2.46, 11.389], [5.829, 5.215, 10.336], [7.43, 7.82, 14.075], [5.431, 3.706, 10.786], [7.038, 2.917, 5.95], [7.875, 9.708, 9.794], [1.665, 5.462, 7.054], [6.344, 9.308, 12.213], [-0.556, 5.216, 23.359], [5.747, 1.676, 19.482], [1.758, 3.33, 19.244], [7.084, 6.957, 21.351], [4.363, -0.038, 21.546], [0.145, 3.705, 18.154], [7.128, 1.705, 23.305], [5.744, 0.064, 17.583], [-0.562, 1.716, 23.364], [4.378, 8.731, 17.922], [1.747, 7.14, 19.224], [9.267, 5.144, 17.675], [4.26, 5.185, 17.887], [-0.564, 8.718, 23.366], [5.836, 3.456, 22.932], [6.865, 6.94, 19.252], [8.256, 8.614, 19.673], [3.149, -0.059, 17.671], [5.497, 3.437, 17.68], [5.615, 5.219, 19.466], [7.084, 3.454, 21.347], [7.128, 8.702, 23.311], [4.363, 3.462, 21.542], [0.586, 6.967, 22.937], [-0.887, -0.036, 21.548], [1.653, 0.048, 19.081], [1.834, 6.973, 21.35], [0.505, 1.659, 19.564], [7.961, -0.114, 14.199], [7.084, -0.047, 21.352], [4.363, 6.965, 21.544], [8.273, 1.678, 19.695], [4.383, 1.727, 17.924], [-0.889, 6.966, 21.55], [3.248, 1.712, 21.832], [5.834, 6.957, 22.935], [9.0, 1.78, 15.994], [3.005, 3.422, 17.676], [0.584, -0.034, 22.94], [7.133, 5.201, 23.306], [8.499, 1.711, 21.834], [3.047, 1.698, 19.627], [4.687, 1.71, 23.359], [1.879, 8.718, 23.31], [4.695, 5.255, 15.928], [0.529, 0.545, 17.296], [6.794, 3.468, 19.264], [9.456, 8.48, 17.855], [9.561, 1.831, 18.068], [3.006, 8.779, 19.67], [4.704, 8.72, 15.855], [6.966, -0.06, 19.238], [1.834, 3.464, 21.346], [1.884, 5.217, 23.301], [1.882, 1.72, 23.308], [8.501, 5.21, 21.833], [8.065, 6.948, 17.509], [-0.517, 8.653, 15.995], [2.685, 5.22, 19.612], [8.497, 8.713, 21.837], [5.833, -0.043, 22.937], [5.538, 6.959, 17.675], [4.69, 5.21, 23.356], [3.251, 5.213, 21.828], [8.214, 5.252, 19.649], [-0.887, 3.461, 21.548], [0.09, 6.589, 18.244], [0.533, 8.885, 19.078], [0.589, 3.464, 22.935], [3.247, 8.714, 21.835], [4.686, 8.71, 23.363], [1.834, -0.029, 21.353], [5.747, 8.744, 19.422], [-0.297, 0.175, 15.229], [4.81, 3.513, 14.647], [3.103, -0.186, 15.223], [8.116, 3.401, 17.766], [3.1, 7.426, 12.746], [8.949, 3.369, 14.395], [4.526, 5.26, 13.286], [6.877, 0.998, 15.789], [0.009, 6.811, 14.398], [3.039, 7.043, 17.733], [6.833, 2.874, 14.606], [4.614, 1.613, 15.799], [1.75, 1.348, 12.462], [1.329, 9.667, 12.56], [8.391, -0.106, 17.731], [9.537, 4.917, 15.773], [5.928, 7.029, 15.489]]}, "notes_on_the_results": {"known_limit": "Where our DFT code holds a lanthanide's 4f shell in the core, it uses pslibrary's PAW files with an added f projector. That projector was set by agreement with VASP, so a repeat in VASP isn't wholly independent. "}, "run_times": ["melt and quench of 2 cells with the learned potential PET-MAD, 64 runs (162 atoms): 2,609 to 7,715 s each on 4 vCPUs (AMD EPYC, Intel Xeon).", "r²SCAN relaxation in our DFT code, 124 runs (162 atoms): 99 to 851 s each on 16 vCPUs (AMD EPYC, Intel Xeon).", "HSE06 single point in our DFT code, 4 runs (162 atoms): 441 to 795 s each on 16 vCPUs (AMD EPYC, Intel Xeon)."]}